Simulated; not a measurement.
{"formula": "Ag3VO4", "space_group": "C2/c", "property": "Seebeck coefficient against doping and temperature", "of": {"carriers": "electrons"}, "method": {"name": "Boltzmann equation at a constant relaxation time, on r²SCAN's bands with spin–orbit coupling", "program": "The DFT code and BoltzTraP2 26.3.1", "known_error": "In our only tests with gaps over 1 eV in r²SCAN, on three oxides and TiCoSb, whose gaps reach 2.2 eV, it fell short of all 14 measured coefficients, typically by a third. Our checks add no k-points between the lines that a note describes, so a value can occasionally be off by several times what they show, above all where many bands cross near an edge, as in a supercell."}, "notes": ["Each mass is that of one parabolic band with as many electrons and the same conductivity or Seebeck coefficient. Those are of the electrons alone, and count the undoped crystal's own among them.", "The values without an axis are for grains of all orientations side by side. In so low a symmetry the axes are the conductivity's principal ones, which are found anew at each doping and temperature.", "While one sign of carrier conducts, the coefficient depends on how the relaxation time changes with energy, and not on its length. The second set of values has scattering in proportion to the density of states, which in doped crystals missed measurements by more, nearly always falling short, and sometimes had the wrong sign.", "The highest power factor is sought among the dopings of 10¹⁷ to 10²¹ per cm³ that give the coefficient the carriers' own sign, and leave the Fermi level within 0.5 eV of the gap.", "Doping only moves the Fermi level in the static crystal's bands, which is crude at 10²¹ per cm³. Phonon drag and polarons are left out, and whether the crystal can be so doped or so heated isn't calculated.", "The remaining notes are on the crystal's structure and ground state.", "r²SCAN puts Cu's and Ag's filled d levels too high, so such a compound's gap is typically 0.8 to 1.5 eV too narrow, and can close."], "caution": "Some of these results are doubtful; see the notes after them.", "structure": {"cell": {"a": 10.083, "b": 4.986, "c": 10.202, "beta": 115.64}, "sites": [["Ag", "4a", 0, 0, 0], ["Ag", "8f", 0.2378, 0.4528, 0.0945], ["V", "4e", 0, 0.5358, 0.25], ["O", "8f", 0.0931, 0.3329, 0.3979], ["O", "8f", 0.1207, 0.2653, 0.7127]], "relaxed_in": "r²SCAN", "starting_structure": "a measured one from the Crystallography Open Database"}, "values": {"net_doping_per_cm3": [1e+18, 1e+19, 1e+20, 1e+21], "seebeck_coefficient_microvolt_per_K": {"300 K": [-607, -409, -214, -53], "600 K": [-677, -479, -282, -98], "900 K": [-605, -518, -322, -132]}, "seebeck_coefficient_with_scattering_by_density_of_states_microvolt_per_K": {"300 K": [-591, -394, -201, -41], "600 K": [-658, -460, -263, -72], "900 K": [-627, -491, -293, -95]}, "seebeck_coefficient_by_axis_microvolt_per_K": {"best conducting": {"300 K": [-604, -406, -210, -51], "600 K": [-672, -474, -276, -93], "900 K": [-575, -512, -316, -127]}, "second": {"300 K": [-608, -410, -214, -52], "600 K": [-677, -479, -281, -96], "900 K": [-654, -516, -319, -126]}, "third": {"300 K": [-618, -420, -227, -62], "600 K": [-696, -498, -300, -114], "900 K": [-621, -540, -344, -152]}}, "conductivity_over_relaxation_time_1e18_per_ohm_m_s": {"300 K": [0.017, 0.17, 1.7, 19], "600 K": [0.018, 0.18, 1.8, 19], "900 K": [0.022, 0.18, 1.8, 18]}, "conductivity_over_relaxation_time_by_axis_1e18_per_ohm_m_s": {"best conducting": {"300 K": [0.03, 0.3, 3.0, 31], "600 K": [0.03, 0.3, 3.0, 30], "900 K": [0.036, 0.3, 3.0, 29]}, "second": {"300 K": [0.015, 0.15, 1.5, 16], "600 K": [0.015, 0.15, 1.5, 16], "900 K": [0.017, 0.15, 1.5, 15]}, "third": {"300 K": [0.0074, 0.074, 0.76, 11], "600 K": [0.0087, 0.087, 0.89, 11], "900 K": [0.011, 0.097, 0.99, 11]}}, "undoped_seebeck_coefficient_microvolt_per_K": {"600 K": null, "900 K": -124}, "undoped_seebeck_coefficient_with_scattering_by_density_of_states_microvolt_per_K": {"600 K": -338, "900 K": -354}, "undoped_seebeck_coefficient_by_axis_microvolt_per_K": {"best conducting": {"600 K": null, "900 K": -23}, "second": {"600 K": -468, "900 K": -407}, "third": {"600 K": 21, "900 K": -117}}, "undoped_conductivity_over_relaxation_time_1e18_per_ohm_m_s": {"600 K": 0.00016, "900 K": 0.011}, "undoped_conductivity_over_relaxation_time_by_axis_1e18_per_ohm_m_s": {"best conducting": {"600 K": 0.00029, "900 K": 0.019}, "second": {"600 K": 9.9e-05, "900 K": 0.0069}, "third": {"600 K": 8.1e-05, "900 K": 0.0058}}, "undoped_carriers_of_each_sign_per_cm3": {"600 K": 4600000000000000.0, "900 K": 3.4e+17}, "fermi_level_above_the_conduction_band_bottom_eV": {"300 K": [-0.12, -0.06, 0.01, 0.17], "600 K": [-0.29, -0.17, -0.04, 0.16], "900 K": [-0.46, -0.29, -0.11, 0.14]}, "conductivity_mass_in_electron_masses": {"300 K": [1.6, 1.6, 1.6, 1.5], "600 K": [1.6, 1.6, 1.5, 1.5], "900 K": [1.5, 1.5, 1.5, 1.5]}, "seebeck_mass_in_electron_masses": {"300 K": [2.4, 2.4, 2.3, 1.8], "600 K": [2.1, 2.1, 2.0, 1.8], "900 K": [1.9, 1.9, 1.9, 1.7]}, "highest_power_factor_over_relaxation_time_1e10_W_per_m_K2_s": {"300 K": 8.8, "600 K": 21, "900 K": 32}, "doping_at_that_power_factor_per_cm3": {"300 K": 2e+20, "600 K": 5e+20, "900 K": 7e+20}, "seebeck_coefficient_at_that_power_factor_microvolt_per_K": {"300 K": -152, "600 K": -154, "900 K": -161}, "gap_of_these_bands_eV": 1.15}, "ground_state": {"method": "r²SCAN", "program": "dft", "energy_above_hull_meV_per_atom": 0, "magnetic_order": "none"}, "notes_on_the_results": {"notes": ["The undoped crystal's own electrons and holes change the coefficient by 10 μV/K or more up to 10¹⁸ per cm³ at 900 K, and the second set's often at heavier doping and lower temperature too. Those values hang on the gap, and on giving electrons and holes the same relaxation time. r²SCAN usually makes a gap too narrow. HSE06 gives these bands a gap of 2.03 eV.", "The bands have a gap of 1.15 eV, against a gap of 1.16 eV without spin–orbit coupling.", "Within 0.3 eV of their bottom, the conduction bands have minima at Γ (one valley).", "The sums count the calculated bands' states within 1.2 eV of the band edges, with BoltzTraP2's limit on the Fermi function's argument (fd._FD_XMAX) set to 60. For the second set, our script finds the mean squared velocity at each energy in bins of 0.005 meV, on up to eight randomly shifted k-meshes.", "BoltzTraP2 interpolated the bands from 735 k-points that symmetry leaves distinct, and misses further points near the edges by about 1 meV. The crystal's lattice planes lie up to 9.2 Å apart, so each k-point near a band edge was put on a line of 12 across the zone, at right angles to those planes. As a check, the sums were repeated with lines of half as many, and with a Fourier series that is smoother from one line to the next, each time with other random shifts. That changes the given tables of Seebeck coefficients and conductivities by 4% or less, with a coefficient's size taken as at least 86 μV/K and at most 500. Any that it changes by over 5%, or doesn't give, is null, as is an axis's coefficient wherever its conductivity is. So is any mass or power factor that rests on one, or itself changes by over 10%, or whose best doping isn't settled.", "The undoped values hang on the gap, and the coefficient above all on the assumption that electrons and holes have the same relaxation time. At 600 K they hold only for a perfect crystal, since a real one's defects can outnumber so few carriers. At 300 K so few carriers cross the gap that they aren't given."]}, "run_times": {"this_property": ["r²SCAN+SOC single point with band energies, 6 runs (16 atoms, 50 k-points): from 40 s (bands at 115 k-points) to 2.8 min (bands at 164 k-points) on 16 vCPUs, summing to 7.8 min.", "BoltzTraP2, band interpolation and Boltzmann transport, 3 runs (16 atoms, 12 bands): from 12 s to 14 s (both of those: 735 irreducible k-points) on 4 vCPUs (AMD EPYC), summing to 39 s.", "BoltzTraP2, band interpolation and search for valleys (16 atoms, 12 bands, 247 irreducible k-points): 2 s on 4 vCPUs (AMD EPYC).", "Together these used 2.1 vCPU-hours."]}}